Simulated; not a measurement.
{"material": "amorphous Zr₀.₈Y₀.₂O₁.₉ on 4H-SiC", "family": "amorphous insulators on GaN and silicon carbide", "design": {"channel": "4H-SiC", "host": "Zr", "guest": "Y", "share": 0.2, "nitrogen": 0}, "what": "one periodic stack of amorphous Zr₀.₈Y₀.₂O₁.₉ and 4H-SiC(0001), with two interfaces", "formula": "Y6Zr24C120H24O69Si120", "method": "Quenched from the melt with the learned potential PET-MAD, and partly relaxed in r²SCAN with the channel's inner planes held. The barriers use this stack's line-up, HSE06 edges for the channel, and dielectric-dependent PBE0 edges for the vibrating glass. The channel is two mirrored halves, whose backs are capped with hydrogen and face each other across a gap.", "check_against_measurements": {"summary": "Barriers for holes were compared with 18 photoemission values from three groups, mostly of simple oxides on GaN. A change of insulator within one group's values was 0.63 eV off, against 1.03 eV for predicting no change, but among the metal oxides alone it was hardly better than predicting no change. Barriers for electrons failed the same check (1.6 eV off, no better than no change), and oxynitrides, the interface's own dipole and the other properties are unchecked.", "properties": {"barrier for holes": {"bar": "missed, with an error in a change of 0.63 eV, where 0.5 was allowed and predicting no change gives 1.03", "least_change_taken_as_resolved": "0.65 eV"}}, "failed": {"barrier for electrons": "an error in a change of 1.63 eV, against a bar of 0.50 and 1.60 for predicting no change"}}, "known_limit": "Against 12 measured cases on GaN and SiC, ten of this method's conduction edges were within about 0.8 eV, as often high as low. MgO's was about 3 eV too low, and that of an oxide of Al and Ti 1.5 eV too high. So a change in the barrier for electrons between insulators was no better than predicting none.", "caveats": ["By our own rule, a cell is partly crystallised if its cations' strongest Bragg peak is over half a perfect crystal's. Glassy ones have 0.15 to 0.4 of it, and some lie between.", "The hybrid's gaps of these glasses can miss those of real films by about 2 eV either way. Silica's is 9.9 eV against a measured 8.9 (Afanas'ev and Stesmans, 2000), and MgO's barriers on GaN are 2.3 eV for holes and 0.1 for electrons, against a measured 1.2 and 2.8 (Supardan and colleagues, 2019)."], "quench_ps": 13.8, "partly_crystallised": false, "strongest_bragg_peak_of_the_cations": 0.352, "barriers_ev": {"electrons": 0.171, "holes": 2.285}, "r2scan_gap_at_one_k_point_ev": 2.569, "largest_force_left_ev_angstrom": 0.106, "structure_from_learned_potential": {"lattice_angstrom": [[9.228, 5.328, 0.0], [-9.228, 5.328, 0.0], [0.0, 0.0, 44.494]], "sites_fractional": [["Si", 0.004, 0.5028, 0.6148], ["Si", 0.1669, 0.837, 0.6135], ["Si", 0.9967, 0.9971, 0.6172], ["Si", 0.1639, 0.3316, 0.618], ["Si", 0.3346, 0.6699, 0.6151], ["Si", 0.3334, 0.1685, 0.6161], ["Si", 0.5007, 0.5005, 0.6171], ["Si", 0.6637, 0.834, 0.6156], ["Si", 0.501, 0.0032, 0.6156], ["Si", 0.6687, 0.3353, 0.6158], ["Si", 0.8345, 0.6673, 0.6154], ["Si", 0.8326, 0.1686, 0.616], ["C", 0.1681, 0.6688, 0.6008], ["C", 0.335, 0.0037, 0.6014], ["C", 0.1641, 0.166, 0.603], ["C", 0.3323, 0.499, 0.6032], ["C", 0.4993, 0.8358, 0.6011], ["C", 0.5014, 0.3353, 0.6021], ["C", 0.6664, 0.6666, 0.6022], ["C", 0.8327, 0.0012, 0.6026], ["C", 0.6676, 0.1691, 0.6016], ["C", 0.8354, 0.5012, 0.6019], ["C", 0.998, 0.8339, 0.6011], ["C", 0.0012, 0.3342, 0.602], ["Si", 0.167, 0.6668, 0.5589], ["Si", 0.3339, 0.001, 0.5592], ["Si", 0.1658, 0.1665, 0.56], ["Si", 0.3329, 0.4993, 0.56], ["Si", 0.4998, 0.8339, 0.5591], ["Si", 0.5002, 0.3338, 0.5596], ["Si", 0.6664, 0.6664, 0.5596], ["Si", 0.8334, 0.0003, 0.5598], ["Si", 0.6668, 0.1671, 0.5593], ["Si", 0.8335, 0.5001, 0.5593], ["Si", 0.9992, 0.8336, 0.5591], ["Si", 0.0005, 0.3333, 0.5595], ["C", 0.1667, 0.5, 0.5453], ["C", 0.3333, 0.8333, 0.5453], ["C", 0.1667, 1.0, 0.5453], ["C", 0.3333, 0.3333, 0.5453], ["C", 0.5, 0.6667, 0.5453], ["C", 0.5, 0.1667, 0.5453], ["C", 0.6667, 0.5, 0.5453], ["C", 0.8333, 0.8333, 0.5453], ["C", 0.6667, 1.0, 0.5453], ["C", 0.8333, 0.3333, 0.5453], ["C", 0.0, 0.6667, 0.5453], ["C", 0.0, 0.1667, 0.5453], ["Si", 0.1667, 0.5, 0.5027], ["Si", 0.3333, 0.8333, 0.5027], ["Si", 0.1667, 1.0, 0.5027], ["Si", 0.3333, 0.3333, 0.5027], ["Si", 0.5, 0.6667, 0.5027], ["Si", 0.5, 0.1667, 0.5027], ["Si", 0.6667, 0.5, 0.5027], ["Si", 0.8333, 0.8333, 0.5027], ["Si", 0.6667, 1.0, 0.5027], ["Si", 0.8333, 0.3333, 0.5027], ["Si", 0.0, 0.6667, 0.5027], ["Si", 0.0, 0.1667, 0.5027], ["C", 0.1667, 0.6667, 0.4886], ["C", 0.3333, 0.0, 0.4886], ["C", 0.1667, 0.1667, 0.4886], ["C", 0.3333, 0.5, 0.4886], ["C", 0.5, 0.8333, 0.4886], ["C", 0.5, 0.3333, 0.4886], ["C", 0.6667, 0.6667, 0.4886], ["C", 0.8333, 0.0, 0.4886], ["C", 0.6667, 0.1667, 0.4886], ["C", 0.8333, 0.5, 0.4886], ["C", 0.0, 0.8333, 0.4886], ["C", 0.0, 0.3333, 0.4886], ["Si", 0.1667, 0.6667, 0.4461], ["Si", 0.3333, 0.0, 0.4461], ["Si", 0.1667, 0.1667, 0.4461], ["Si", 0.3333, 0.5, 0.4461], ["Si", 0.5, 0.8333, 0.4461], ["Si", 0.5, 0.3333, 0.4461], ["Si", 0.6667, 0.6667, 0.4461], ["Si", 0.8333, 0.0, 0.4461], ["Si", 0.6667, 0.1667, 0.4461], ["Si", 0.8333, 0.5, 0.4461], ["Si", 0.0, 0.8333, 0.4461], ["Si", 0.0, 0.3333, 0.4461], ["C", 1.0, 0.5, 0.4321], ["C", 0.1667, 0.8333, 0.4321], ["C", 0.0, 0.0, 0.4321], ["C", 0.1667, 0.3333, 0.4321], ["C", 0.3333, 0.6667, 0.4321], ["C", 0.3333, 0.1667, 0.4321], ["C", 0.5, 0.5, 0.4321], ["C", 0.6667, 0.8333, 0.4321], ["C", 0.5, 1.0, 0.4321], ["C", 0.6667, 0.3333, 0.4321], ["C", 0.8333, 0.6667, 0.4321], ["C", 0.8333, 0.1667, 0.4321], ["Si", 1.0, 0.5, 0.3896], ["Si", 0.1667, 0.8333, 0.3896], ["Si", 0.0, 0.0, 0.3896], ["Si", 0.1667, 0.3333, 0.3896], ["Si", 0.3333, 0.6667, 0.3896], ["Si", 0.3333, 0.1667, 0.3896], ["Si", 0.5, 0.5, 0.3896], ["Si", 0.6667, 0.8333, 0.3896], ["Si", 0.5, 1.0, 0.3896], ["Si", 0.6667, 0.3333, 0.3896], ["Si", 0.8333, 0.6667, 0.3896], ["Si", 0.8333, 0.1667, 0.3896], ["C", 0.1667, 0.6667, 0.3754], ["C", 0.3333, 0.0, 0.3754], ["C", 0.1667, 0.1667, 0.3754], ["C", 0.3333, 0.5, 0.3754], ["C", 0.5, 0.8333, 0.3754], ["C", 0.5, 0.3333, 0.3754], ["C", 0.6667, 0.6667, 0.3754], ["C", 0.8333, 0.0, 0.3754], ["C", 0.6667, 0.1667, 0.3754], ["C", 0.8333, 0.5, 0.3754], ["C", 0.0, 0.8333, 0.3754], ["C", 0.0, 0.3333, 0.3754], ["H", 0.1667, 0.6667, 0.3513], ["H", 0.3333, 0.0, 0.3513], ["H", 0.1667, 0.1667, 0.3513], ["H", 0.3333, 0.5, 0.3513], ["H", 0.5, 0.8333, 0.3513], ["H", 0.5, 0.3333, 0.3513], ["H", 0.6667, 0.6667, 0.3513], ["H", 0.8333, 0.0, 0.3513], ["H", 0.6667, 0.1667, 0.3513], ["H", 0.8333, 0.5, 0.3513], ["H", 0.0, 0.8333, 0.3513], ["H", 0.0, 0.3333, 0.3513], ["Si", 0.0013, 0.5006, 0.0012], ["Si", 0.1647, 0.833, 0.9997], ["Si", 0.9996, 0.0008, 0.9985], ["Si", 0.1692, 0.3311, 0.9995], ["Si", 0.3319, 0.6668, 0.9999], ["Si", 0.3349, 0.1663, 0.9999], ["Si", 0.4994, 0.4956, 0.9972], ["Si", 0.6639, 0.8357, 0.9977], ["Si", 0.5015, 0.0008, 0.9997], ["Si", 0.6689, 0.3335, 0.9998], ["Si", 0.8296, 0.6667, 0.0003], ["Si", 0.8349, 0.1672, 0.0003], ["C", 0.1661, 0.6679, 0.0142], ["C", 0.3328, 0.9988, 0.0132], ["C", 0.1677, 0.1647, 0.0139], ["C", 0.3354, 0.4996, 0.0131], ["C", 0.4993, 0.8338, 0.0139], ["C", 0.5012, 0.333, 0.0134], ["C", 0.6626, 0.6664, 0.0123], ["C", 0.8324, 0.999, 0.0132], ["C", 0.668, 0.1674, 0.0141], ["C", 0.8336, 0.5007, 0.014], ["C", 0.9984, 0.8332, 0.0136], ["C", 0.0019, 0.3337, 0.0139], ["Si", 0.1667, 0.6672, 0.0567], ["Si", 0.333, 0.9996, 0.0563], ["Si", 0.1668, 0.1662, 0.0563], ["Si", 0.3343, 0.4999, 0.056], ["Si", 0.5002, 0.8335, 0.0563], ["Si", 0.5, 0.3337, 0.0563], ["Si", 0.6653, 0.6667, 0.0558], ["Si", 0.8329, 0.9994, 0.056], ["Si", 0.6669, 0.1667, 0.0565], ["Si", 0.8333, 0.5001, 0.0567], ["Si", 0.9997, 0.8335, 0.0563], ["Si", 0.0004, 0.3333, 0.0565], ["C", 0.1667, 0.5, 0.0706], ["C", 0.3333, 0.8333, 0.0706], ["C", 0.1667, 1.0, 0.0706], ["C", 0.3333, 0.3333, 0.0706], ["C", 0.5, 0.6667, 0.0706], ["C", 0.5, 0.1667, 0.0706], ["C", 0.6667, 0.5, 0.0706], ["C", 0.8333, 0.8333, 0.0706], ["C", 0.6667, 1.0, 0.0706], ["C", 0.8333, 0.3333, 0.0706], ["C", 0.0, 0.6667, 0.0706], ["C", 0.0, 0.1667, 0.0706], ["Si", 0.1667, 0.5, 0.1132], ["Si", 0.3333, 0.8333, 0.1132], ["Si", 0.1667, 1.0, 0.1132], ["Si", 0.3333, 0.3333, 0.1132], ["Si", 0.5, 0.6667, 0.1132], ["Si", 0.5, 0.1667, 0.1132], ["Si", 0.6667, 0.5, 0.1132], ["Si", 0.8333, 0.8333, 0.1132], ["Si", 0.6667, 1.0, 0.1132], ["Si", 0.8333, 0.3333, 0.1132], ["Si", 0.0, 0.6667, 0.1132], ["Si", 0.0, 0.1667, 0.1132], ["C", 0.1667, 0.6667, 0.1274], ["C", 0.3333, 0.0, 0.1274], ["C", 0.1667, 0.1667, 0.1274], ["C", 0.3333, 0.5, 0.1274], ["C", 0.5, 0.8333, 0.1274], ["C", 0.5, 0.3333, 0.1274], ["C", 0.6667, 0.6667, 0.1274], ["C", 0.8333, 0.0, 0.1274], ["C", 0.6667, 0.1667, 0.1274], ["C", 0.8333, 0.5, 0.1274], ["C", 0.0, 0.8333, 0.1274], ["C", 0.0, 0.3333, 0.1274], ["Si", 0.1667, 0.6667, 0.1698], ["Si", 0.3333, 0.0, 0.1698], ["Si", 0.1667, 0.1667, 0.1698], ["Si", 0.3333, 0.5, 0.1698], ["Si", 0.5, 0.8333, 0.1698], ["Si", 0.5, 0.3333, 0.1698], ["Si", 0.6667, 0.6667, 0.1698], ["Si", 0.8333, 0.0, 0.1698], ["Si", 0.6667, 0.1667, 0.1698], ["Si", 0.8333, 0.5, 0.1698], ["Si", 0.0, 0.8333, 0.1698], ["Si", 0.0, 0.3333, 0.1698], ["C", 1.0, 0.5, 0.1838], ["C", 0.1667, 0.8333, 0.1838], ["C", 0.0, 0.0, 0.1838], ["C", 0.1667, 0.3333, 0.1838], ["C", 0.3333, 0.6667, 0.1838], ["C", 0.3333, 0.1667, 0.1838], ["C", 0.5, 0.5, 0.1838], ["C", 0.6667, 0.8333, 0.1838], ["C", 0.5, 1.0, 0.1838], ["C", 0.6667, 0.3333, 0.1838], ["C", 0.8333, 0.6667, 0.1838], ["C", 0.8333, 0.1667, 0.1838], ["Si", 1.0, 0.5, 0.2264], ["Si", 0.1667, 0.8333, 0.2264], ["Si", 0.0, 0.0, 0.2264], ["Si", 0.1667, 0.3333, 0.2264], ["Si", 0.3333, 0.6667, 0.2264], ["Si", 0.3333, 0.1667, 0.2264], ["Si", 0.5, 0.5, 0.2264], ["Si", 0.6667, 0.8333, 0.2264], ["Si", 0.5, 1.0, 0.2264], ["Si", 0.6667, 0.3333, 0.2264], ["Si", 0.8333, 0.6667, 0.2264], ["Si", 0.8333, 0.1667, 0.2264], ["C", 0.1667, 0.6667, 0.2405], ["C", 0.3333, 0.0, 0.2405], ["C", 0.1667, 0.1667, 0.2405], ["C", 0.3333, 0.5, 0.2405], ["C", 0.5, 0.8333, 0.2405], ["C", 0.5, 0.3333, 0.2405], ["C", 0.6667, 0.6667, 0.2405], ["C", 0.8333, 0.0, 0.2405], ["C", 0.6667, 0.1667, 0.2405], ["C", 0.8333, 0.5, 0.2405], ["C", 0.0, 0.8333, 0.2405], ["C", 0.0, 0.3333, 0.2405], ["H", 0.1667, 0.6667, 0.2646], ["H", 0.3333, 0.0, 0.2646], ["H", 0.1667, 0.1667, 0.2646], ["H", 0.3333, 0.5, 0.2646], ["H", 0.5, 0.8333, 0.2646], ["H", 0.5, 0.3333, 0.2646], ["H", 0.6667, 0.6667, 0.2646], ["H", 0.8333, 0.0, 0.2646], ["H", 0.6667, 0.1667, 0.2646], ["H", 0.8333, 0.5, 0.2646], ["H", 0.0, 0.8333, 0.2646], ["H", 0.0, 0.3333, 0.2646], ["O", 0.0212, 0.5095, 0.6522], ["O", 0.497, 0.77, 0.7666], ["O", 0.22, 0.6995, 0.7563], ["Zr", 0.0725, 0.0521, 0.7497], ["Zr", 0.5745, 0.1589, 0.686], ["Zr", 0.3151, 0.2984, 0.686], ["O", 0.7872, 0.2773, 0.7968], ["O", 0.6032, 0.8849, 0.7149], ["O", 0.1375, 0.7117, 0.818], ["O", 0.3742, 0.9566, 0.784], ["O", 0.3563, 0.4964, 0.7041], ["O", 0.0515, 0.2953, 0.7214], ["O", 0.0778, 0.8726, 0.7653], ["O", 0.3337, 0.17, 0.9002], ["O", 0.3352, 0.7262, 0.7075], ["O", 0.0315, 0.8103, 0.9057], ["Zr", 0.1743, 0.7016, 0.6785], ["Zr", 0.284, 0.3457, 0.8056], ["O", 0.8376, 0.1704, 0.963], ["O", 0.3254, 0.6666, 0.9635], ["O", 0.6257, 0.2426, 0.847], ["Zr", 0.427, 0.8908, 0.742], ["O", 0.8264, 0.6608, 0.963], ["Zr", 0.5649, 0.1061, 0.8083], ["O", 0.6683, 0.336, 0.9627], ["Y", 0.7136, 0.5867, 0.808], ["Zr", 0.9188, 0.8291, 0.6869], ["O", 0.685, 0.6884, 0.6975], ["Zr", 0.5114, 0.714, 0.6854], ["O", 0.9087, 0.5186, 0.9039], ["Zr", 0.6797, 0.504, 0.685], ["O", 0.3351, 0.1795, 0.6526], ["O", 0.3936, 0.6622, 0.8487], ["O", 0.1671, 0.3226, 0.9633], ["Zr", 0.0007, 0.6494, 0.7452], ["Zr", 0.183, 0.9315, 0.8074], ["O", 0.9837, 0.9757, 0.654], ["O", 0.3637, 0.0798, 0.8337], ["Zr", 0.5149, 0.2907, 0.9322], ["O", 0.0739, 0.7927, 0.7052], ["O", 0.7424, 0.7666, 0.7835], ["Y", 0.0306, 0.3521, 0.9346], ["O", 0.8371, 0.1843, 0.6526], ["O", 0.8271, 0.5589, 0.7164], ["Zr", 0.7712, 0.328, 0.8818], ["Y", 0.4305, 0.8657, 0.8707], ["O", 0.555, 0.8599, 0.9066], ["O", 0.241, 0.4801, 0.9074], ["Zr", 0.9743, 0.6572, 0.939], ["O", 0.0064, 0.0038, 0.962], ["O", 0.8355, 0.661, 0.6529], ["O", 0.3443, 0.1655, 0.9622], ["O", 0.5092, 0.0177, 0.6522], ["Zr", 0.9646, 0.4729, 0.8112], ["O", 0.7763, 0.2433, 0.7092], ["O", 0.2028, 0.1464, 0.716], ["O", 0.8425, 0.2063, 0.9038], ["O", 0.6465, 0.8262, 0.6516], ["O", 0.5953, 0.3986, 0.8913], ["O", 0.0596, 0.5312, 0.7074], ["O", 0.6404, 0.0578, 0.7628], ["O", 0.9065, 0.0915, 0.7656], ["Zr", 0.6679, 0.0412, 0.9336], ["Zr", 0.4334, 0.2656, 0.861], ["O", 0.5436, 0.9382, 0.8278], ["O", 0.1517, 0.829, 0.9618], ["O", 0.1864, 0.1376, 0.7906], ["Y", 0.1627, 0.0127, 0.9325], ["O", 0.651, 0.8429, 0.9606], ["O", 0.1629, 0.8368, 0.6497], ["O", 0.5015, 0.4991, 0.6544], ["Y", 0.4594, 0.6453, 0.9341], ["Zr", 0.2191, 0.5154, 0.7357], ["O", 0.513, 0.3162, 0.6999], ["O", 0.8729, 0.572, 0.7819], ["O", 0.9783, 0.4111, 0.8561], ["O", 0.5145, 0.0127, 0.9629], ["O", 0.4915, 0.3951, 0.8144], ["Zr", 0.0248, 0.7053, 0.8654], ["O", 0.2033, 0.6999, 0.8776], ["O", 0.5896, 0.1632, 0.9105], ["O", 0.8494, 0.5524, 0.8415], ["Zr", 0.2065, 0.4955, 0.8644], ["O", 0.5001, 0.4834, 0.9592], ["O", 0.1534, 0.3235, 0.6559], ["Zr", 0.8503, 0.2383, 0.7537], ["O", 0.3126, 0.4663, 0.7692], ["O", 0.3351, 0.6791, 0.6521], ["Y", 0.3409, 0.705, 0.8026], ["O", 0.0092, 0.448, 0.7635], ["O", 0.1665, 0.4622, 0.8152], ["Zr", 0.713, 0.8876, 0.7553], ["O", 0.892, 0.9174, 0.7246], ["O", 0.6754, 0.3432, 0.6531], ["O", 0.4256, 0.0319, 0.7133], ["O", 0.28, 0.3361, 0.8524], ["Zr", 0.9717, 0.3302, 0.683], ["O", 0.0507, 0.8779, 0.8424], ["O", 0.0041, 0.5067, 0.9634]]}, "structure_after_r2scan": {"lattice_angstrom": [[9.228, 5.328, 0.0], [-9.228, 5.328, 0.0], [0.0, 0.0, 44.494]], "sites_fractional": [["Si", 0.0034, 0.5012, 0.615], ["Si", 0.1661, 0.8354, 0.6141], ["Si", 0.997, 0.9962, 0.6173], ["Si", 0.1641, 0.3303, 0.618], ["Si", 0.3348, 0.6686, 0.6152], ["Si", 0.3329, 0.1668, 0.6162], ["Si", 0.5006, 0.4993, 0.6173], ["Si", 0.664, 0.8329, 0.6158], ["Si", 0.5005, 0.0016, 0.6159], ["Si", 0.6683, 0.3338, 0.6159], ["Si", 0.8342, 0.6659, 0.6155], ["Si", 0.8319, 0.167, 0.6162], ["C", 0.1679, 0.6678, 0.6012], ["C", 0.334, 0.0016, 0.6017], ["C", 0.1643, 0.165, 0.6031], ["C", 0.3324, 0.4981, 0.6034], ["C", 0.4996, 0.8347, 0.6014], ["C", 0.501, 0.3339, 0.6024], ["C", 0.6665, 0.6658, 0.6024], ["C", 0.8326, 0.0002, 0.6028], ["C", 0.667, 0.1676, 0.6018], ["C", 0.8351, 0.4999, 0.6021], ["C", 0.9981, 0.8328, 0.6014], ["C", 0.0008, 0.3329, 0.6023], ["Si", 0.1669, 0.6667, 0.559], ["Si", 0.3337, 0.0005, 0.5593], ["Si", 0.1658, 0.1662, 0.56], ["Si", 0.333, 0.4991, 0.56], ["Si", 0.4998, 0.8338, 0.5593], ["Si", 0.5002, 0.3335, 0.5597], ["Si", 0.6664, 0.6662, 0.5597], ["Si", 0.8333, 0.0001, 0.5598], ["Si", 0.6666, 0.1668, 0.5594], ["Si", 0.8335, 0.4998, 0.5594], ["Si", 0.9992, 0.8334, 0.5592], ["Si", 0.0004, 0.333, 0.5596], ["C", 0.1667, 0.5, 0.5453], ["C", 0.3333, 0.8333, 0.5453], ["C", 0.1667, 1.0, 0.5453], ["C", 0.3333, 0.3333, 0.5453], ["C", 0.5, 0.6667, 0.5453], ["C", 0.5, 0.1667, 0.5453], ["C", 0.6667, 0.5, 0.5453], ["C", 0.8333, 0.8333, 0.5453], ["C", 0.6667, 1.0, 0.5453], ["C", 0.8333, 0.3333, 0.5453], ["C", 0.0, 0.6667, 0.5453], ["C", 0.0, 0.1667, 0.5453], ["Si", 0.1667, 0.5, 0.5027], ["Si", 0.3333, 0.8333, 0.5027], ["Si", 0.1667, 1.0, 0.5027], ["Si", 0.3333, 0.3333, 0.5027], ["Si", 0.5, 0.6667, 0.5027], ["Si", 0.5, 0.1667, 0.5027], ["Si", 0.6667, 0.5, 0.5027], ["Si", 0.8333, 0.8333, 0.5027], ["Si", 0.6667, 1.0, 0.5027], ["Si", 0.8333, 0.3333, 0.5027], ["Si", 0.0, 0.6667, 0.5027], ["Si", 0.0, 0.1667, 0.5027], ["C", 0.1667, 0.6667, 0.4886], ["C", 0.3333, 0.0, 0.4886], ["C", 0.1667, 0.1667, 0.4886], ["C", 0.3333, 0.5, 0.4886], ["C", 0.5, 0.8333, 0.4886], ["C", 0.5, 0.3333, 0.4886], ["C", 0.6667, 0.6667, 0.4886], ["C", 0.8333, 0.0, 0.4886], ["C", 0.6667, 0.1667, 0.4886], ["C", 0.8333, 0.5, 0.4886], ["C", 0.0, 0.8333, 0.4886], ["C", 0.0, 0.3333, 0.4886], ["Si", 0.1667, 0.6667, 0.4461], ["Si", 0.3333, 0.0, 0.4461], ["Si", 0.1667, 0.1667, 0.4461], ["Si", 0.3333, 0.5, 0.4461], ["Si", 0.5, 0.8333, 0.4461], ["Si", 0.5, 0.3333, 0.4461], ["Si", 0.6667, 0.6667, 0.4461], ["Si", 0.8333, 0.0, 0.4461], ["Si", 0.6667, 0.1667, 0.4461], ["Si", 0.8333, 0.5, 0.4461], ["Si", 0.0, 0.8333, 0.4461], ["Si", 0.0, 0.3333, 0.4461], ["C", 1.0, 0.5, 0.4321], ["C", 0.1667, 0.8333, 0.4321], ["C", 0.0, 0.0, 0.4321], ["C", 0.1667, 0.3333, 0.4321], ["C", 0.3333, 0.6667, 0.4321], ["C", 0.3333, 0.1667, 0.4321], ["C", 0.5, 0.5, 0.4321], ["C", 0.6667, 0.8333, 0.4321], ["C", 0.5, 1.0, 0.4321], ["C", 0.6667, 0.3333, 0.4321], ["C", 0.8333, 0.6667, 0.4321], ["C", 0.8333, 0.1667, 0.4321], ["Si", 1.0, 0.5, 0.3896], ["Si", 0.1667, 0.8333, 0.3896], ["Si", 0.0, 0.0, 0.3896], ["Si", 0.1667, 0.3333, 0.3896], ["Si", 0.3333, 0.6667, 0.3896], ["Si", 0.3333, 0.1667, 0.3896], ["Si", 0.5, 0.5, 0.3896], ["Si", 0.6667, 0.8333, 0.3896], ["Si", 0.5, 1.0, 0.3896], ["Si", 0.6667, 0.3333, 0.3896], ["Si", 0.8333, 0.6667, 0.3896], ["Si", 0.8333, 0.1667, 0.3896], ["C", 0.1667, 0.6667, 0.3754], ["C", 0.3333, 0.0, 0.3754], ["C", 0.1667, 0.1667, 0.3754], ["C", 0.3333, 0.5, 0.3754], ["C", 0.5, 0.8333, 0.3754], ["C", 0.5, 0.3333, 0.3754], ["C", 0.6667, 0.6667, 0.3754], ["C", 0.8333, 0.0, 0.3754], ["C", 0.6667, 0.1667, 0.3754], ["C", 0.8333, 0.5, 0.3754], ["C", 0.0, 0.8333, 0.3754], ["C", 0.0, 0.3333, 0.3754], ["H", 0.1667, 0.6667, 0.3513], ["H", 0.3333, 0.0, 0.3513], ["H", 0.1667, 0.1667, 0.3513], ["H", 0.3333, 0.5, 0.3513], ["H", 0.5, 0.8333, 0.3513], ["H", 0.5, 0.3333, 0.3513], ["H", 0.6667, 0.6667, 0.3513], ["H", 0.8333, 0.0, 0.3513], ["H", 0.6667, 0.1667, 0.3513], ["H", 0.8333, 0.5, 0.3513], ["H", 0.0, 0.8333, 0.3513], ["H", 0.0, 0.3333, 0.3513], ["Si", 0.0008, 0.5002, 0.0014], ["Si", 0.1646, 0.8328, 0.0001], ["Si", 0.9993, 0.0004, 0.9988], ["Si", 0.168, 0.3308, 0.9999], ["Si", 0.3315, 0.6664, 0.0001], ["Si", 0.3343, 0.1664, 0.0001], ["Si", 0.4989, 0.4962, 0.9976], ["Si", 0.6637, 0.8355, 0.9979], ["Si", 0.501, 0.0006, 0.9999], ["Si", 0.6673, 0.3334, 0.0002], ["Si", 0.8304, 0.6669, 0.0006], ["Si", 0.8337, 0.1667, 0.0005], ["C", 0.166, 0.6675, 0.0143], ["C", 0.3327, 0.9989, 0.0134], ["C", 0.1673, 0.1648, 0.014], ["C", 0.3345, 0.4994, 0.0133], ["C", 0.4988, 0.8335, 0.014], ["C", 0.5001, 0.3331, 0.0137], ["C", 0.6632, 0.6666, 0.0124], ["C", 0.8322, 0.9991, 0.0133], ["C", 0.6673, 0.1674, 0.0143], ["C", 0.8331, 0.5005, 0.0142], ["C", 0.9984, 0.8333, 0.0139], ["C", 0.0007, 0.3333, 0.0141], ["Si", 0.1667, 0.6671, 0.0567], ["Si", 0.333, 0.9995, 0.0563], ["Si", 0.1668, 0.1661, 0.0563], ["Si", 0.3341, 0.4998, 0.056], ["Si", 0.5001, 0.8334, 0.0562], ["Si", 0.4997, 0.3335, 0.0563], ["Si", 0.6653, 0.6667, 0.0558], ["Si", 0.8328, 0.9993, 0.056], ["Si", 0.6668, 0.1667, 0.0565], ["Si", 0.8332, 0.4999, 0.0566], ["Si", 0.9997, 0.8335, 0.0564], ["Si", 0.0001, 0.3332, 0.0566], ["C", 0.1667, 0.5, 0.0706], ["C", 0.3333, 0.8333, 0.0706], ["C", 0.1667, 1.0, 0.0706], ["C", 0.3333, 0.3333, 0.0706], ["C", 0.5, 0.6667, 0.0706], ["C", 0.5, 0.1667, 0.0706], ["C", 0.6667, 0.5, 0.0706], ["C", 0.8333, 0.8333, 0.0706], ["C", 0.6667, 1.0, 0.0706], ["C", 0.8333, 0.3333, 0.0706], ["C", 0.0, 0.6667, 0.0706], ["C", 0.0, 0.1667, 0.0706], ["Si", 0.1667, 0.5, 0.1132], ["Si", 0.3333, 0.8333, 0.1132], ["Si", 0.1667, 1.0, 0.1132], ["Si", 0.3333, 0.3333, 0.1132], ["Si", 0.5, 0.6667, 0.1132], ["Si", 0.5, 0.1667, 0.1132], ["Si", 0.6667, 0.5, 0.1132], ["Si", 0.8333, 0.8333, 0.1132], ["Si", 0.6667, 1.0, 0.1132], ["Si", 0.8333, 0.3333, 0.1132], ["Si", 0.0, 0.6667, 0.1132], ["Si", 0.0, 0.1667, 0.1132], ["C", 0.1667, 0.6667, 0.1274], ["C", 0.3333, 0.0, 0.1274], ["C", 0.1667, 0.1667, 0.1274], ["C", 0.3333, 0.5, 0.1274], ["C", 0.5, 0.8333, 0.1274], ["C", 0.5, 0.3333, 0.1274], ["C", 0.6667, 0.6667, 0.1274], ["C", 0.8333, 0.0, 0.1274], ["C", 0.6667, 0.1667, 0.1274], ["C", 0.8333, 0.5, 0.1274], ["C", 0.0, 0.8333, 0.1274], ["C", 0.0, 0.3333, 0.1274], ["Si", 0.1667, 0.6667, 0.1698], ["Si", 0.3333, 0.0, 0.1698], ["Si", 0.1667, 0.1667, 0.1698], ["Si", 0.3333, 0.5, 0.1698], ["Si", 0.5, 0.8333, 0.1698], ["Si", 0.5, 0.3333, 0.1698], ["Si", 0.6667, 0.6667, 0.1698], ["Si", 0.8333, 0.0, 0.1698], ["Si", 0.6667, 0.1667, 0.1698], ["Si", 0.8333, 0.5, 0.1698], ["Si", 0.0, 0.8333, 0.1698], ["Si", 0.0, 0.3333, 0.1698], ["C", 1.0, 0.5, 0.1838], ["C", 0.1667, 0.8333, 0.1838], ["C", 0.0, 0.0, 0.1838], ["C", 0.1667, 0.3333, 0.1838], ["C", 0.3333, 0.6667, 0.1838], ["C", 0.3333, 0.1667, 0.1838], ["C", 0.5, 0.5, 0.1838], ["C", 0.6667, 0.8333, 0.1838], ["C", 0.5, 1.0, 0.1838], ["C", 0.6667, 0.3333, 0.1838], ["C", 0.8333, 0.6667, 0.1838], ["C", 0.8333, 0.1667, 0.1838], ["Si", 1.0, 0.5, 0.2264], ["Si", 0.1667, 0.8333, 0.2264], ["Si", 0.0, 0.0, 0.2264], ["Si", 0.1667, 0.3333, 0.2264], ["Si", 0.3333, 0.6667, 0.2264], ["Si", 0.3333, 0.1667, 0.2264], ["Si", 0.5, 0.5, 0.2264], ["Si", 0.6667, 0.8333, 0.2264], ["Si", 0.5, 1.0, 0.2264], ["Si", 0.6667, 0.3333, 0.2264], ["Si", 0.8333, 0.6667, 0.2264], ["Si", 0.8333, 0.1667, 0.2264], ["C", 0.1667, 0.6667, 0.2405], ["C", 0.3333, 0.0, 0.2405], ["C", 0.1667, 0.1667, 0.2405], ["C", 0.3333, 0.5, 0.2405], ["C", 0.5, 0.8333, 0.2405], ["C", 0.5, 0.3333, 0.2405], ["C", 0.6667, 0.6667, 0.2405], ["C", 0.8333, 0.0, 0.2405], ["C", 0.6667, 0.1667, 0.2405], ["C", 0.8333, 0.5, 0.2405], ["C", 0.0, 0.8333, 0.2405], ["C", 0.0, 0.3333, 0.2405], ["H", 0.1667, 0.6667, 0.2646], ["H", 0.3333, 0.0, 0.2646], ["H", 0.1667, 0.1667, 0.2646], ["H", 0.3333, 0.5, 0.2646], ["H", 0.5, 0.8333, 0.2646], ["H", 0.5, 0.3333, 0.2646], ["H", 0.6667, 0.6667, 0.2646], ["H", 0.8333, 0.0, 0.2646], ["H", 0.6667, 0.1667, 0.2646], ["H", 0.8333, 0.5, 0.2646], ["H", 0.0, 0.8333, 0.2646], ["H", 0.0, 0.3333, 0.2646], ["O", 0.0208, 0.5066, 0.6525], ["O", 0.5015, 0.7627, 0.7665], ["O", 0.223, 0.691, 0.7568], ["Zr", 0.0774, 0.0393, 0.7502], ["Zr", 0.58, 0.1572, 0.6858], ["Zr", 0.3148, 0.2924, 0.6859], ["O", 0.7937, 0.266, 0.7974], ["O", 0.6068, 0.8777, 0.7152], ["O", 0.1434, 0.6999, 0.8191], ["O", 0.3793, 0.9464, 0.7848], ["O", 0.3614, 0.4907, 0.7051], ["O", 0.0541, 0.292, 0.7208], ["O", 0.0793, 0.8588, 0.7663], ["O", 0.3339, 0.1663, 0.9008], ["O", 0.3375, 0.7212, 0.7077], ["O", 0.0364, 0.8065, 0.9056], ["Zr", 0.1767, 0.6976, 0.6784], ["Zr", 0.2836, 0.3338, 0.8059], ["O", 0.835, 0.17, 0.9633], ["O", 0.3255, 0.6645, 0.9637], ["O", 0.6253, 0.2308, 0.8474], ["Zr", 0.432, 0.8841, 0.7423], ["O", 0.8297, 0.6622, 0.9634], ["Zr", 0.5711, 0.094, 0.8087], ["O", 0.6647, 0.3372, 0.9633], ["Y", 0.7159, 0.5764, 0.8081], ["Zr", 0.9258, 0.8268, 0.6859], ["O", 0.6872, 0.685, 0.698], ["Zr", 0.5135, 0.7094, 0.685], ["O", 0.9056, 0.515, 0.9044], ["Zr", 0.68, 0.5011, 0.685], ["O", 0.3331, 0.1747, 0.6528], ["O", 0.3939, 0.6548, 0.8487], ["O", 0.1635, 0.3215, 0.9638], ["Zr", 0.0025, 0.6401, 0.7452], ["Zr", 0.1856, 0.917, 0.8083], ["O", 0.9866, 0.977, 0.6542], ["O", 0.3633, 0.0526, 0.8371], ["Zr", 0.5135, 0.2942, 0.9326], ["O", 0.0764, 0.7867, 0.706], ["O", 0.747, 0.7591, 0.7838], ["Y", 0.0289, 0.3493, 0.9347], ["O", 0.8341, 0.1805, 0.6531], ["O", 0.8265, 0.5514, 0.7167], ["Zr", 0.7702, 0.3254, 0.8818], ["Y", 0.428, 0.8607, 0.8692], ["O", 0.5482, 0.8605, 0.9066], ["O", 0.2408, 0.4717, 0.9076], ["Zr", 0.9763, 0.6569, 0.9393], ["O", 0.0058, 0.0019, 0.9623], ["O", 0.8359, 0.6589, 0.653], ["O", 0.3429, 0.1653, 0.9625], ["O", 0.5069, 0.0134, 0.6526], ["Zr", 0.9666, 0.462, 0.8115], ["O", 0.7799, 0.2402, 0.7097], ["O", 0.2074, 0.1438, 0.717], ["O", 0.8418, 0.2033, 0.9038], ["O", 0.649, 0.8249, 0.652], ["O", 0.5912, 0.3942, 0.8904], ["O", 0.0636, 0.5274, 0.7077], ["O", 0.6478, 0.0475, 0.7634], ["O", 0.9145, 0.0837, 0.7653], ["Zr", 0.666, 0.0409, 0.9337], ["Zr", 0.4332, 0.2532, 0.8611], ["O", 0.5563, 0.9307, 0.828], ["O", 0.1518, 0.8288, 0.9624], ["O", 0.1905, 0.125, 0.7914], ["Y", 0.1608, 0.0108, 0.9326], ["O", 0.65, 0.8418, 0.9609], ["O", 0.1586, 0.8325, 0.6506], ["O", 0.5017, 0.4973, 0.6548], ["Y", 0.46, 0.6476, 0.9339], ["Zr", 0.2216, 0.508, 0.7355], ["O", 0.5138, 0.3125, 0.6999], ["O", 0.8765, 0.5621, 0.7824], ["O", 0.983, 0.4111, 0.8574], ["O", 0.514, 0.0124, 0.9633], ["O", 0.4906, 0.3829, 0.8153], ["Zr", 0.0252, 0.6916, 0.8662], ["O", 0.2054, 0.6924, 0.8792], ["O", 0.5947, 0.1711, 0.912], ["O", 0.847, 0.5381, 0.842], ["Zr", 0.2087, 0.4877, 0.8647], ["O", 0.4989, 0.4858, 0.9597], ["O", 0.1543, 0.3217, 0.6561], ["Zr", 0.8554, 0.2297, 0.7537], ["O", 0.3138, 0.4668, 0.7711], ["O", 0.3356, 0.6761, 0.6523], ["Y", 0.3419, 0.6872, 0.8017], ["O", 0.0134, 0.4392, 0.764], ["O", 0.1634, 0.4465, 0.8163], ["Zr", 0.7181, 0.8789, 0.7551], ["O", 0.898, 0.9062, 0.725], ["O", 0.6758, 0.3405, 0.6534], ["O", 0.439, 0.0335, 0.7149], ["O", 0.2801, 0.3266, 0.8525], ["Zr", 0.9731, 0.3267, 0.6825], ["O", 0.047, 0.8602, 0.8419], ["O", 0.004, 0.5057, 0.9637]]}, "definitions": "The barrier for holes is the channel's valence edge less the insulator's, and that for electrons is the insulator's conduction edge less the channel's. By our own rule, the glass's valence edge passes over one filled level for every 20 anions, which in oxides usually puts it 0.2 to 0.7 eV under the highest, and with nitrogen can put it further. Its conduction edge passes over up to as many empty levels that are spread over fewer than ten atoms.", "run_times": ["r²SCAN and HSE06 on the channel's crystal (8 atoms): 8 s on 16 vCPUs (Intel Xeon).", "melt, quench and vibrations of the glass with PET-MAD, 6 runs (87 atoms): 726 to 2,023 s each on 4 vCPUs (AMD EPYC, Intel Xeon).", "r²SCAN relaxation of the glass in the DFT code, 6 runs (87 atoms): 100 to 357 s each on 16 vCPUs (AMD EPYC, Intel Xeon).", "levels of the glass in the DFT code, once with HSE06 and twice with dielectric-dependent PBE0, 6 runs (87 atoms): 132 to 382 s each on 16 vCPUs (AMD EPYC).", "melt and quench of the insulator on the channel with PET-MAD, 10 runs (267 atoms): 751 to 1,616 s each on 16 vCPUs (AMD EPYC, Intel Xeon).", "r²SCAN relaxation of the stack in the DFT code, 10 runs (363 atoms): 174 to 287 s each on 16 vCPUs (AMD EPYC, Intel Xeon)."]}